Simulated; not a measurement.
{"material": "PtTeSe on MoTe₂", "family": "stacked monolayers of transition-metal dichalcogenides", "design": {"first": "MoTe2", "second": "PtTeSe"}, "what": "The band offsets of one monolayer on another. The barrier for an electron is the second sheet's conduction edge less the first's, and for a hole the first's valence edge less the second's. Where a sheet's two faces are of different elements, the one named last faces the other sheet. A polar sheet's free structure may be given either way up. No sheet's stability was tested. Structures are Cartesian, in Å.", "method": "Each free sheet is relaxed in r²SCAN+rVV10 within its structure type, after a rough relaxation in PBEsol. Its band edges against the vacuum are HSE06's, with r²SCAN's shift by spin–orbit coupling. A slightly strained common cell, relaxed in r²SCAN+rVV10, adds the dipole that joining makes. It stands for a twisted or incommensurate stack, on which the spacing and binding depend. The sheets' mixing of states and screening of each other are left out, as are excitons, and an alloy is one ordered cell. All is in VASP, without spin polarisation.", "check_against_measurements": {"summary": "Five measured barriers for electrons, all between dichalcogenides of Mo, W or Pt, were missed by 0.07 eV on average, and the difference between two that share a sheet by 0.13 eV, against 0.29 for predicting no change. Three are differences of excitons' energies that neglect their binding, so are probably too small (Baranowski 2017, Catanzaro 2023, Zhao 2024), one is converted from a valence offset (Li 2021, with Goryca 2019's gaps), and the only one from tunnelling spectra was missed by 0.26 eV (Zhang 2025). No polar sheet, no sheet of Zr, Hf or Pd, and no gap or binding energy was checked.", "properties": {"barrier for electrons": {"bar": "missed, with only five measured junctions and four independent changes, where it asks for six of each (their error in a change was 0.13 eV, against 0.29 for predicting none)", "least_change_taken_as_resolved": "0.3 eV"}}, "failed": {"barrier for holes": "an error in a change of 1.12 eV, against a bar of 0.35 and 1.07 for predicting no change, mostly through three doubtful measurements among nine"}}, "first": {"name": "MoTe2", "formula": "MoTe2", "structure_type": "trigonal prisms, like MoS₂", "edges_against_the_facing_vacuum_eV": {"r2SCAN": {"valence": -5.036, "conduction": -3.867}, "HSE06": {"valence": -5.216, "conduction": -3.713}, "HSE06_with_spin_orbit_shift": {"valence": -5.084, "conduction": -3.716}}, "edges_in_this_cell's_zone": ["K", "K"], "gap_eV": 1.367, "least_direct_gap_eV": 1.367, "vacuum_rise_from_far_to_facing_side_eV": 0.0, "before_relaxing": {"symbols": ["Te", "Mo", "Te"], "cell": [[3.5894, 0.0, 0.0], [-1.7947, 3.108512, 0.0], [0.0, 0.0, 17.58497]], "positions": [[0.0, 2.072341, 7.0], [0.0, 0.0, 8.792485], [0.0, 2.072341, 10.58497]]}, "relaxed": {"symbols": ["Te", "Mo", "Te"], "cell": [[3.542262, 0.0, 0.0], [-1.771131, 3.067689, 0.0], [0.0, 0.0, 17.591053]], "positions": [[-0.0, 2.045126, 7.0], [-0.0, 0.0, 8.795526], [-0.0, 2.045126, 10.591053]]}}, "second": {"name": "PtTeSe", "formula": "PtTeSe", "structure_type": "octahedra, like CdI₂", "edges_against_the_facing_vacuum_eV": {"r2SCAN": {"valence": -5.848, "conduction": -4.722}, "HSE06": {"valence": -5.997, "conduction": -4.565}, "HSE06_with_spin_orbit_shift": {"valence": -5.727, "conduction": -4.596}}, "edges_in_this_cell's_zone": ["Γ", "0.82 Å⁻¹ from Γ"], "gap_eV": 1.131, "least_direct_gap_eV": 1.656, "vacuum_rise_from_far_to_facing_side_eV": 0.883, "before_relaxing": {"symbols": ["Se", "Pt", "Te"], "cell": [[3.6608, 0.0, 0.0], [-1.8304, 3.170346, 0.0], [0.0, 0.0, 17.188142]], "positions": [[-0.0, 2.113564, 7.0], [0.0, 0.0, 8.444454], [1.8304, 1.056782, 10.188142]]}, "relaxed": {"symbols": ["Se", "Pt", "Te"], "cell": [[3.832608, 0.0, 0.0], [-1.916304, 3.319136, 0.0], [0.0, 0.0, 16.727501]], "positions": [[-0.0, 2.212757, 7.0], [-0.0, 0.0, 8.309944], [1.916304, 1.106379, 9.727501]]}}, "alignment": "type II, with electrons in PtTeSe and holes in MoTe₂, 0.81 eV apart", "barriers_from_first_into_second_eV": {"electron": -0.557, "hole": 0.321}, "stack": {"principal_strains": [[-0.0123, -0.0123], [0.0128, 0.0128]], "spacing_A": 3.572, "rigid_binding_meV_per_A2": 16.71, "rise_of_second_sheet_by_the_dipole_eV": 0.322, "before_relaxing": {"symbols": ["Te", "Mo", "Te", "Te", "Mo", "Te", "Te", "Mo", "Te", "Te", "Mo", "Te", "Te", "Mo", "Te", "Te", "Mo", "Te", "Te", "Mo", "Te", "Te", "Mo", "Te", "Te", "Mo", "Te", "Te", "Mo", "Te", "Te", "Mo", "Te", "Te", "Mo", "Te", "Te", "Mo", "Te", "Te", "Mo", "Te", "Te", "Mo", "Te", "Te", "Mo", "Te", "Se", "Pt", "Te", "Se", "Pt", "Te", "Se", "Pt", "Te", "Se", "Pt", "Te", "Se", "Pt", "Te", "Se", "Pt", "Te", "Se", "Pt", "Te", "Se", "Pt", "Te", "Se", "Pt", "Te", "Se", "Pt", "Te", "Se", "Pt", "Te", "Se", "Pt", "Te", "Se", "Pt", "Te"], "cell": [[13.994953, 0.0, 0.0], [-6.997476, 12.119985, 0.0], [0.0, 0.0, 23.747554]], "positions": [[0.0, 2.019998, 7.0], [0.0, 0.0, 8.795526], [0.0, 2.019998, 10.591053], [-1.749369, 5.049994, 7.0], [-1.749369, 3.029996, 8.795526], [-1.749369, 5.049994, 10.591053], [-3.498738, 8.07999, 7.0], [-3.498738, 6.059993, 8.795526], [-3.498738, 8.07999, 10.591053], [-5.248107, 11.109986, 7.0], [-5.248107, 9.089989, 8.795526], [-5.248107, 11.109986, 10.591053], [3.498738, 2.019998, 7.0], [3.498738, 0.0, 8.795526], [3.498738, 2.019998, 10.591053], [1.749369, 5.049994, 7.0], [1.749369, 3.029996, 8.795526], [1.749369, 5.049994, 10.591053], [0.0, 8.07999, 7.0], [0.0, 6.059993, 8.795526], [0.0, 8.07999, 10.591053], [-1.749369, 11.109986, 7.0], [-1.749369, 9.089989, 8.795526], [-1.749369, 11.109986, 10.591053], [6.997476, 2.019998, 7.0], [6.997476, 0.0, 8.795526], [6.997476, 2.019998, 10.591053], [5.248107, 5.049994, 7.0], [5.248107, 3.029996, 8.795526], [5.248107, 5.049994, 10.591053], [3.498738, 8.07999, 7.0], [3.498738, 6.059993, 8.795526], [3.498738, 8.07999, 10.591053], [1.749369, 11.109986, 7.0], [1.749369, 9.089989, 8.795526], [1.749369, 11.109986, 10.591053], [10.496215, 2.019998, 7.0], [10.496215, 0.0, 8.795526], [10.496215, 2.019998, 10.591053], [8.746846, 5.049994, 7.0], [8.746846, 3.029996, 8.795526], [8.746846, 5.049994, 10.591053], [6.997477, 8.07999, 7.0], [6.997477, 6.059993, 8.795526], [6.997477, 8.07999, 10.591053], [5.248107, 11.109986, 7.0], [5.248107, 9.089989, 8.795526], [5.248107, 11.109986, 10.591053], [7.845744, 6.385377, 14.020053], [8.384011, 8.560759, 15.329997], [6.230942, 7.939221, 16.747554], [8.922279, 2.656151, 14.020053], [9.460546, 4.831533, 15.329997], [7.307476, 4.209995, 16.747554], [3.001337, 11.04691, 14.020053], [10.537081, 1.102307, 15.329997], [8.384011, 0.480769, 16.747554], [4.077872, 7.317684, 14.020053], [4.616139, 9.493066, 15.329997], [2.46307, 8.871527, 16.747554], [5.154407, 3.588458, 14.020053], [5.692674, 5.763839, 15.329997], [3.539604, 5.142301, 16.747554], [-0.766535, 11.979217, 14.020053], [6.769209, 2.034613, 15.329997], [4.616139, 1.413075, 16.747554], [0.31, 8.24999, 14.020053], [0.848267, 10.425372, 15.329997], [-1.304802, 9.803834, 16.747554], [1.386535, 4.520764, 14.020053], [1.924802, 6.696146, 15.329997], [-0.228267, 6.074608, 16.747554], [2.46307, 0.791538, 14.020053], [3.001337, 2.96692, 15.329997], [0.848267, 2.345382, 16.747554], [-3.457872, 9.182297, 14.020053], [-2.919604, 11.357679, 15.329997], [-5.072674, 10.736141, 16.747554], [-2.381337, 5.453071, 14.020053], [-1.84307, 7.628452, 15.329997], [9.998814, 7.006914, 16.747554], [12.690151, 1.723845, 14.020053], [-0.766535, 3.899226, 15.329997], [11.075348, 3.277688, 16.747554], [6.769209, 10.114604, 14.020053], [0.31, 0.17, 15.329997], [5.154407, 11.668447, 16.747554]]}, "relaxed": {"symbols": ["Te", "Mo", "Te", "Te", "Mo", "Te", "Te", "Mo", "Te", "Te", "Mo", "Te", "Te", "Mo", "Te", "Te", "Mo", "Te", "Te", "Mo", "Te", "Te", "Mo", "Te", "Te", "Mo", "Te", "Te", "Mo", "Te", "Te", "Mo", "Te", "Te", "Mo", "Te", "Te", "Mo", "Te", "Te", "Mo", "Te", "Te", "Mo", "Te", "Te", "Mo", "Te", "Se", "Pt", "Te", "Se", "Pt", "Te", "Se", "Pt", "Te", "Se", "Pt", "Te", "Se", "Pt", "Te", "Se", "Pt", "Te", "Se", "Pt", "Te", "Se", "Pt", "Te", "Se", "Pt", "Te", "Se", "Pt", "Te", "Se", "Pt", "Te", "Se", "Pt", "Te", "Se", "Pt", "Te"], "cell": [[13.994953, 0.0, 0.0], [-6.997476, 12.119985, 0.0], [0.0, 0.0, 23.884303]], "positions": [[0.000614, 2.019056, 7.002871], [0.000341, -0.000602, 8.818285], [0.00553, 2.022372, 10.629457], [-1.749794, 5.048617, 7.000951], [12.247035, 3.026398, 8.81403], [-1.743556, 5.045773, 10.619822], [-3.499951, 8.079509, 7.002195], [-3.498183, 6.056846, 8.813315], [-3.498223, 8.072163, 10.625938], [-5.248349, 11.109948, 7.004006], [-5.248569, 9.089612, 8.817416], [-5.247315, 11.108788, 10.634901], [3.499525, 2.020048, 7.003393], [3.497018, 0.000965, 8.817344], [3.502004, 2.024139, 10.633125], [1.750692, 5.049668, 7.000696], [1.751405, 3.030477, 8.81394], [1.753737, 5.056063, 10.617931], [-0.000549, 8.080571, 7.0], [0.000847, 6.059004, 8.807319], [-0.004028, 8.077869, 10.613654], [-1.750304, 11.110872, 7.002605], [-1.752783, 9.08981, 8.811189], [-1.753169, 11.107051, 10.629419], [6.997366, 2.020335, 7.003878], [6.994193, 0.000669, 8.816004], [6.996268, 2.020352, 10.637275], [5.249411, 5.050084, 7.003014], [5.248931, 3.03193, 8.81737], [5.249557, 5.054503, 10.632154], [3.499563, 8.081092, 7.001652], [3.501506, 6.063183, 8.811787], [3.493831, 8.085226, 10.62331], [1.748863, 11.111248, 7.002579], [1.747685, 9.091905, 8.810613], [1.741713, 11.110657, 10.62884], [10.495809, 2.019295, 7.003418], [10.49513, -0.000793, 8.817228], [10.497105, 2.018674, 10.633972], [8.746543, 5.049111, 7.003392], [8.747239, 3.028176, 8.817708], [8.74959, 5.045596, 10.633947], [6.997723, 8.080076, 7.003758], [6.999565, 6.060653, 8.817377], [6.996872, 8.079054, 10.634267], [5.248225, 11.110339, 7.003866], [5.248978, 9.091663, 8.816587], [5.245524, 11.111626, 10.634343], [7.845267, 6.384615, 14.198078], [8.381996, 8.560929, 15.486305], [6.23168, 7.937157, 16.8793], [8.91952, 2.657323, 14.196828], [9.458827, 4.831305, 15.489552], [7.306851, 4.208488, 16.884303], [3.005881, 11.046128, 14.200357], [10.537414, 1.103708, 15.487891], [8.383501, 0.48286, 16.883054], [4.083581, 7.309738, 14.203351], [4.616718, 9.493302, 15.486481], [2.463658, 8.87157, 16.879428], [5.155551, 3.583637, 14.197296], [5.692754, 5.762977, 15.488117], [3.541678, 5.140208, 16.881047], [-0.761809, 11.984663, 14.199891], [6.769893, 2.035068, 15.488332], [4.618055, 1.414396, 16.882384], [0.314807, 8.252778, 14.210823], [0.849284, 10.427502, 15.490361], [-1.304151, 9.805687, 16.88022], [1.382379, 4.51477, 14.208514], [1.925652, 6.696222, 15.491325], [-0.229281, 6.074618, 16.87954], [2.461909, 0.792077, 14.197035], [3.00262, 2.964305, 15.488194], [0.848035, 2.345234, 16.878871], [-3.456912, 9.190561, 14.201468], [-2.920809, 11.357841, 15.487386], [-5.072113, 10.736895, 16.877786], [-2.389195, 5.456841, 14.206699], [-1.844785, 7.629147, 15.49028], [-3.996721, 7.006713, 16.880167], [12.682977, 1.722721, 14.199364], [-0.766947, 3.89813, 15.490139], [11.072725, 3.277459, 16.881791], [6.770707, 10.113806, 14.196223], [0.310852, 0.169845, 15.484954], [5.153418, 11.668473, 16.878394]]}}, "run_times": ["r²SCAN+rVV10 relaxation of a free sheet in VASP, on 9×9 k-points (3 atoms): 271 s on 16 vCPUs (Intel Xeon).", "r²SCAN and HSE06 bands of a free sheet in VASP, on 18×18 k-points (3 atoms): 262 s on 16 vCPUs (Intel Xeon).", "r²SCAN bands of a free sheet with spin–orbit coupling in VASP, on 36×36 k-points (3 atoms): 440 s on 16 vCPUs (Intel Xeon).", "r²SCAN+rVV10 relaxation of a free sheet in VASP, on 8×8 k-points (3 atoms): 278 s on 16 vCPUs (AMD EPYC).", "r²SCAN and HSE06 bands of a free sheet in VASP, on 12×12 k-points (3 atoms): 87 s on 16 vCPUs (Intel Xeon).", "r²SCAN bands of a free sheet with spin–orbit coupling in VASP, on 24×24 k-points (3 atoms): 518 s on 16 vCPUs (AMD EPYC).", "r²SCAN+rVV10 search for the stack's spacing in VASP, on 2×2 k-points (87 atoms): 2,985 s on 60 vCPUs (AMD EPYC).", "r²SCAN+rVV10 relaxation of the stack in VASP, on 2×2 k-points (87 atoms): 2,683 s on 60 vCPUs (AMD EPYC).", "r²SCAN+rVV10 energy and dipole of the stack in VASP, on 2×2 k-points (87 atoms): 1,392 s on 60 vCPUs (AMD EPYC).", "r²SCAN+rVV10 energy and dipole of the stack's lower sheet in VASP, on 2×2 k-points (48 atoms): 681 s on 60 vCPUs (Intel Xeon).", "r²SCAN+rVV10 energy and dipole of the stack's upper sheet in VASP, on 2×2 k-points (39 atoms): 730 s on 60 vCPUs (AMD EPYC)."]}